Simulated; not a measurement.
{"formula": "MgCdTeSe", "space_group": "R3m", "property": "point defect", "of": {"defect": "N on Te's site"}, "method": {"name": "HSE06 supercell at one k-point, with the atoms held where r²SCAN+rVV10 left them after a search in PBEsol, and corrected for its size", "program": "VASP 6.6.1, with our DFT code for the band gap and the permittivities, and pydefect 0.10.1 for the correction"}, "notes": ["Charges from +1 to −1 were calculated, in a supercell of 48 atoms whose images lie 11.7 Å apart. There, at one mean-value k-point, away from Γ, VASP relaxed eight defect structures with PBEsol, and then, with r²SCAN+rVV10, the best at each charge that the defect held. A relaxation stops, often at its first step in the second functional, once it is predicted to gain under 4 meV more in the first or 8 meV in the second, and that gain is counted. One that runs out of steps may have up to 50 meV left. The size correction (after Kumagai and Oba) uses a static permittivity of 8.5.", "Only the nearest neighbours are listed, so longer bonds may be left out.", "A shallow level's depth isn't the hybrid's own, since the model takes its mass and permittivity from the study in r²SCAN.", "The remaining notes are on the crystal's structure and ground state.", "The gap in r²SCAN+rVV10 is typically 20 to 30% too narrow, by our tests.", "With spin–orbit coupling a gap in r²SCAN+rVV10 is usually too narrow, so it needn't be nearer the real one than the gap without."], "caution": "Some of these results are doubtful; see the notes after them.", "values": {"host_band_gap_eV": 1.83, "stable_charges": [0, -1], "transition_levels": [{"charges": "0/-1", "above_valence_band_eV": 0.11, "below_conduction_band_eV": 1.72, "kind": "shallow acceptor"}]}, "structure": {"cell": {"a": 4.409, "c": 21.656}, "sites": [["Mg", "3a", 0, 0, 0], ["Cd", "3a", 0, 0, 0.4864], ["Te", "3a", 0, 0, 0.8709], ["Se", "3a", 0, 0, 0.364]], "relaxed_in": "r²SCAN+rVV10", "starting_structure": "a calculated one from the Alexandria database"}, "ground_state": {"method": "r²SCAN+rVV10", "program": "our DFT code", "energy_above_hull_meV_per_atom": 72, "magnetic_order": "none"}, "notes_on_the_results": {"notes": ["VASP then ran HSE06 on two of the defect's structures and on the perfect cell, with the atoms held. Those are the states that were stable in r²SCAN or might become so, and the hybrid hasn't tested any other charge. The valence-band top is the perfect cell's highest level, moved by r²SCAN's step from its k-point to the true top, and the gap of 1.8 eV is HSE06's by our DFT code. These values leave out spin–orbit coupling, which narrows the ground state's gap by 0.26 eV.", "As the Fermi level rises through the gap, the defect's charge goes from 0 to −1. (0/−1) is shallow: no deeper state of its hole was found, and a hydrogen-like model with a calculated band mass of 0.59 free-electron masses binds it by roughly 0.11 eV. No positive state was found to be stable in the gap.", "Counting from the valence-band top, the study from r²SCAN+rVV10's energies, in the same gap, has (0/−1) shallow, about 0.11 eV from the valence-band top by a hydrogen-like model.", "At a charge of −1, it has 1 Mg at 2.02 Å and 3 Cd at 2.18 Å, where Te had 3 Cd at 2.78 Å and 1 Mg at 2.80 Å, and one Mg atom has moved 0.7 Å towards the defect's site.", "In HSE06 some of the charge is in a band at a charge of 0, so that state is left out.", "These further numbers aren't settled. A state at a charge of 0 isn't counted, since some of the charge is in a band. If it is counted, then by HSE06's own states, at 0 and −1, (0/−1) lies 0.02 eV above the valence-band top. The energy of so spread a hole depends on the cell. At its one k-point, the perfect crystal's highest filled level lies 0.23 eV below the valence-band top, and the hole gains up to 0.09 eV by exchange with itself."], "on_the_method": {"known_error": "Only two deep acceptors' levels were checked, which were 0.06 and 0.13 eV deeper than measured."}}, "run_times": {"this_property": ["Our DFT code, r²SCAN single point, 2 runs (4 atoms): 7 s (108 k-points) and 10 s (338 k-points) on 4 vCPUs (AMD EPYC).", "Our DFT code, r²SCAN single point with band energies, 2 runs (4 atoms, 108 k-points): 6 s (bands at 3 k-points) and 11 s (bands at 68 k-points) on 4 vCPUs (AMD EPYC).", "Our DFT code, HSE06 single point (4 atoms, 108 k-points): 18 s on 16 vCPUs (AMD EPYC).", "Our DFT code, r²SCAN single point with band energies (4 atoms, 196 k-points, bands at 4 k-points): 11 s on 4 vCPUs (Intel Xeon Platinum 8124M).", "Our DFT code, r²SCAN DFPT Γ-point phonons, permittivity and Born charges with their ground state (4 atoms, 108 k-points, 256-point k-mesh for the density and further k-points of its own for the field's response): 78 s on 4 vCPUs (Intel Xeon 6975P-C).", "pydefect, finite-size charge corrections, 9 runs: 2 to 3 s each on 4 vCPUs, summing to 20 s.", "Its runs, timed or not, include those on the perfect crystal, and the semilocal search for the defect's structures."]}}